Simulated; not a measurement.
{"material": "NiSi₂ on In₂AsP(110)", "family": "semiconductors under one contact", "design": {"semiconductor": "In2AsP", "face": "(110)", "contact": "NiSi2"}, "name": "NiSi₂ on In₂AsP(110)", "semiconductor": "In2AsP", "semiconductor_face": "(110)", "contact": "NiSi2", "contact_structure": "fluorite type", "contact_space_group": "Fm-3m", "spin": "none, so any magnetic order is left out", "terminating_element": null, "segregated_element": null, "method": "Periodic cells of alternating semiconductor and contact, each with two interfaces and its own orientation of the contact, which takes the strain. The learned potential PET-MAD chose each cell's endings and arrangement. Our DFT code then relaxed all but the semiconductor's middle in r²SCAN (PAW, 480 eV). A barrier joins r²SCAN's Fermi level to the bulk's HSE06 band edges through the electrostatic potential in that middle, with spin–orbit coupling in the valence edge. It and the interface energy are means of the cell's two interfaces. The interface energy is against the bulk semiconductor and the strained contact, whose strain energy is the learned potential's, at the chemical potentials given, which are in the middle of any range that is left free, and against the pure element for any added atoms. That with no reservoir has each cell at the potentials that favour it least, of those that the two crystals allow with the difference between the two mixed elements held as given. A relaxation has settled once its forces are under 0.12 eV/Å and the next step promises under 0.03 eV, or once they are under 0.35 eV/Å and two steps have gained under 0.03 eV.", "check_against_measurements": {"summary": "The calculated electron barriers were compared with 84 published values, for cleanly laid metals and a few silicides on 16 semiconductors, and their difference between two semiconductors under one contact was 0.42 eV off (root mean square), or 0.38 eV without two partly finished cases. Diamond, SiC, GaN and ZnO were then set aside, as their barriers had been 0.6 to 1.2 eV off in separate checks of changing the contact, and on the other eleven it was 0.30 eV off, against 0.58 eV for predicting none, with barriers that were 0.16 eV too low on average, and nearly 0.4 eV on ZnS, ZnTe and CdTe. The difference between two contacts on one III–V crystal was worse than predicting none, and so was that between two nitrides or other such compounds on Si or Ge. On Ge, counting a later comparison, six of the seven contacts that were calculated under 0.35 eV measure 0.49 to 0.60. The ordered alloys, InAs, GaSb, AlSb, AlP, BP, BAs, BeTe, CdSe, the polar faces of CdS, compound contacts on any of these but Si and Ge, hole barriers, interface energies and the effect of changing the face are unchecked.", "properties": {"electron barrier": {"bar": "missed, with an error in a change of 0.42 eV, against a bar of 0.40 and 1.50 for predicting no change, once two partly finished cases are counted", "least_change_taken_as_resolved": "0.45 eV"}}, "failed": {"a barrier's change between two contacts on one III–V crystal": "an error in a change of 0.22 eV, against a bar of 0.40 and 0.17 for predicting no change", "a barrier's change between two nitrides or other such compounds on Si or Ge": "an error in a change of 0.36 eV, against a bar of 0.40 and 0.26 for predicting no change"}}, "notes": ["with one cell, the barrier is that of the arrangement found, and another search could give a different one", "arsenic's chemical potential is against its layers as r²SCAN relaxed them, which lie much further apart than in grey arsenic", "every interface is clean and at 0 K; the search lets the outer 3 to 4 Å of each crystal mix, which for a reactive metal can take up most or all of the contact, as that may be only 11 Å thick", "the search is short and can miss the lowest arrangement, and the barriers have no image lowering or band bending", "the k-mesh is shifted to leave out the zone's centre, so states at a band's very edge aren't sampled; a negative barrier means that the Fermi level lies in the band, and its size is rough", "VASP supplied the band edges' small steps from the k-mesh to the true extrema, and the spin–orbit shift", "the two mixed elements' chemical potentials differ as the energies of formation of InAs and InP do, or as nearly as the contact allows", "In₂AsP is an ordered crystal, which stands for the alloy with equal parts"], "caution": "Some of these results are doubtful; see the notes after them.", "electron_barrier_eV": -0.1, "hole_barrier_eV": 0.85, "hse06_band_gap_eV": 0.75, "interface_energy_J_per_m2": 0.96, "interface_energy_with_no_reservoir_J_per_m2": 1.02, "values_are": "means over the cells", "cells_without_a_result": 0, "barrier_standard_error_eV": 0.14, "barrier_standard_error_is": "from the 0.14 eV by which such a contact's cells usually scatter", "chemical_potentials_against_the_elements_eV": {"In": -0.37, "As": -0.39, "P": -0.37, "Ni": -0.53, "Si": -0.26}, "cells": [{"contact_face": "(110)", "contact_strains_percent": [-3.4, -3.5], "area_angstrom2": 76.5, "formula": "As18In36Ni28P18Si54", "electron_barrier_eV": -0.1, "hole_barrier_eV": 0.85, "interface_energy_J_per_m2": 0.96, "k_mesh": [4, 4, 1], "largest_force_eV_per_angstrom": 0.051, "relaxation_settled": true, "thickest_mixed_layer_angstrom": 0.0, "contact_atoms": 82, "contact_atoms_over_3.6_angstrom_from_the_semiconductors": 60, "structure_from_the_learned_potential": {"lattice_angstrom": [[4.248, 6.001, 0.0], [-8.496, 6.001, 0.0], [-1.822, 2.919, 39.364]], "species": ["Ni", "Ni", "Ni", "Si", "Si", "Si", "Si", "Ni", "Si", "Si", "Si", "Si", "Ni", "Si", "Si", "Ni", "Ni", "Si", "Si", "Ni", "Si", "Si", "Si", "In", "P", "P", "P", "In", "In", "As", "In", "In", "As", "In", "As", "In", "P", "P", "P", "In", "In", "As", "As", "As", "In", "In", "In", "In", "P", "In", "P", "In", "P", "As", "As", "As", "In", "In", "In", "In", "P", "In", "P", "In", "P", "As", "As", "As", "In", "In", "In", "In", "P", "In", "P", "In", "P", "In", "In", "In", "As", "As", "As", "P", "P", "P", "In", "In", "In", "In", "As", "In", "In", "As", "As", "Si", "Si", "Ni", "Si", "Si", "Ni", "Ni", "Si", "Ni", "Si", "Si", "Si", "Si", "Si", "Si", "Si", "Si", "Si", "Si", "Ni", "Ni", "Ni", "Ni", "Si", "Si", "Si", "Si", "Si", "Si", "Si", "Si", "Ni", "Ni", "Ni", "Ni", "Si", "Si", "Si", "Si", "Si", "Si", "Si", "Si", "Ni", "Ni", "Ni", "Ni", "Si", "Si", "Si", "Si", "Si", "Si", "Si", "Si", "Ni", "Ni", "Ni", "Ni"], "cartesian_positions_angstrom": [[-4.584, 7.938, -15.82], [-6.675, 4.921, -15.809], [-0.323, 4.905, -15.773], [-4.577, 5.675, -15.742], [-2.49, 4.188, -15.698], [-4.576, 10.231, -15.696], [-2.43, 8.685, -15.667], [-2.44, 1.929, -15.606], [1.837, 5.652, -15.633], [-0.346, 7.2, -15.606], [-6.729, 7.176, -15.607], [-0.265, 2.628, -15.546], [-3.566, 4.978, -13.876], [-3.547, 7.245, -13.862], [-1.397, 5.606, -13.856], [2.85, 4.853, -13.827], [-1.443, 7.948, -13.744], [-5.748, 4.257, -13.737], [0.683, 4.244, -13.704], [0.841, 1.96, -13.682], [-3.55, 2.751, -13.63], [-1.265, 1.09, -13.617], [-5.445, 8.651, -13.527], [-3.621, 11.206, -12.304], [1.704, 7.768, -11.84], [-6.433, 7.475, -11.736], [-2.137, 7.541, -11.556], [-4.287, 5.927, -11.56], [-0.077, 5.967, -11.48], [-4.254, 10.593, -9.704], [-6.3, 8.932, -9.607], [-2.138, 2.991, -9.533], [0.042, 4.402, -9.456], [-2.195, 9.012, -9.476], [-4.279, 4.48, -9.431], [0.017, 0.036, -7.472], [2.13, 7.482, -7.465], [-6.368, 7.516, -7.456], [-2.12, 7.502, -7.419], [-0.003, 6.062, -7.397], [-4.25, 6.098, -7.365], [-4.248, 4.501, -5.309], [-4.248, 10.502, -5.309], [0.0, 4.501, -5.309], [-2.124, 8.954, -5.309], [-6.372, 8.954, -5.309], [-2.124, 2.953, -5.309], [-4.248, 6.048, -3.186], [-2.124, 7.501, -3.186], [0.0, 0.047, -3.186], [-6.372, 7.501, -3.186], [0.0, 6.048, -3.186], [-2.124, 1.5, -3.186], [-4.248, 4.501, -1.062], [-4.248, 10.502, -1.062], [0.0, 4.501, -1.062], [-2.124, 8.954, -1.062], [-6.372, 8.954, -1.062], [-2.124, 2.953, -1.062], [-4.248, 6.048, 1.062], [-2.124, 7.501, 1.062], [0.0, 0.047, 1.062], [-6.372, 7.501, 1.062], [0.0, 6.048, 1.062], [-2.124, 1.5, 1.062], [-4.248, 4.501, 3.186], [-4.248, 10.502, 3.186], [0.0, 4.501, 3.186], [-2.124, 8.954, 3.186], [-6.372, 8.954, 3.186], [-2.124, 2.953, 3.186], [-4.248, 6.048, 5.309], [-2.124, 7.501, 5.309], [0.0, 0.047, 5.309], [-6.372, 7.501, 5.309], [0.0, 6.048, 5.309], [-2.124, 1.5, 5.309], [-6.358, 9.004, 7.376], [-2.149, 2.971, 7.399], [-2.134, 8.956, 7.412], [-0.009, 4.492, 7.447], [-4.268, 4.508, 7.467], [-4.238, 10.54, 7.48], [-6.364, 7.538, 9.487], [-2.118, 7.403, 9.477], [2.056, 7.51, 9.521], [-0.015, 0.17, 9.563], [-4.298, 6.059, 9.591], [-0.0, 5.981, 9.612], [-2.037, 8.913, 11.483], [-4.129, 10.565, 11.632], [-6.298, 8.81, 11.673], [-2.344, 2.833, 11.693], [-0.029, 4.358, 11.719], [-4.304, 4.626, 11.819], [1.222, 5.58, 13.752], [-5.246, 5.579, 13.86], [-0.919, 4.857, 13.903], [-1.087, 7.18, 13.867], [-7.547, 7.188, 13.921], [-3.27, 10.919, 13.912], [1.131, 7.774, 13.962], [-5.387, 10.166, 13.98], [-5.395, 7.886, 13.982], [-3.205, 8.546, 13.956], [-1.019, 2.544, 14.076], [-2.14, 5.554, 15.715], [0.03, 8.618, 15.754], [-2.174, 10.136, 15.771], [-4.309, 7.118, 15.841], [-0.054, 4.14, 15.856], [-4.245, 11.59, 15.861], [2.067, 7.128, 15.894], [-6.377, 8.582, 15.901], [-4.3, 4.878, 15.897], [-2.156, 7.858, 15.906], [2.086, 4.854, 16.0], [-0.015, 1.846, 16.046], [-3.18, 8.585, 17.814], [1.04, 5.603, 17.861], [-5.304, 5.584, 17.822], [-1.086, 2.6, 17.866], [-3.25, 4.135, 17.791], [-7.464, 7.111, 17.879], [-1.113, 7.125, 17.776], [-5.35, 10.121, 17.857], [-1.107, 4.864, 17.823], [-5.327, 7.855, 17.856], [1.017, 7.87, 17.841], [-3.205, 10.847, 17.83], [-2.131, 5.584, 19.776], [-6.377, 8.59, 19.776], [-0.009, 8.6, 19.765], [-4.243, 11.581, 19.786], [2.063, 7.134, 19.773], [-2.166, 10.118, 19.77], [-0.067, 4.131, 19.782], [-4.285, 7.113, 19.761], [-0.034, 1.854, 19.792], [-4.277, 4.856, 19.794], [2.089, 4.862, 19.796], [-2.147, 7.85, 19.749], [-1.081, 2.595, 21.74], [-5.291, 5.57, 21.767], [1.03, 5.612, 21.74], [-3.178, 8.575, 21.701], [-5.343, 10.112, 21.704], [-1.11, 7.118, 21.698], [-7.471, 7.11, 21.701], [-3.247, 4.134, 21.774], [-3.19, 10.838, 21.741], [1.016, 7.877, 21.684], [-5.322, 7.838, 21.681], [-1.108, 4.859, 21.734]]}, "structure_relaxed_in_r2scan": {"lattice_angstrom": [[4.248, 6.001, 0.0], [-8.496, 6.001, 0.0], [-1.832, 2.919, 39.358]], "species": ["Ni", "Ni", "Ni", "Si", "Si", "Si", "Si", "Ni", "Si", "Si", "Si", "Si", "Ni", "Si", "Si", "Ni", "Ni", "Si", "Si", "Ni", "Si", "Si", "Si", "In", "P", "P", "P", "In", "In", "As", "In", "In", "As", "In", "As", "In", "P", "P", "P", "In", "In", "As", "As", "As", "In", "In", "In", "In", "P", "In", "P", "In", "P", "As", "As", "As", "In", "In", "In", "In", "P", "In", "P", "In", "P", "As", "As", "As", "In", "In", "In", "In", "P", "In", "P", "In", "P", "In", "In", "In", "As", "As", "As", "P", "P", "P", "In", "In", "In", "In", "As", "In", "In", "As", "As", "Si", "Si", "Ni", "Si", "Si", "Ni", "Ni", "Si", "Ni", "Si", "Si", "Si", "Si", "Si", "Si", "Si", "Si", "Si", "Si", "Ni", "Ni", "Ni", "Ni", "Si", "Si", "Si", "Si", "Si", "Si", "Si", "Si", "Ni", "Ni", "Ni", "Ni", "Si", "Si", "Si", "Si", "Si", "Si", "Si", "Si", "Ni", "Ni", "Ni", "Ni", "Si", "Si", "Si", "Si", "Si", "Si", "Si", "Si", "Ni", "Ni", "Ni", "Ni"], "cartesian_positions_angstrom": [[-4.588, 7.938, -15.84], [-6.671, 4.929, -15.81], [-0.316, 4.89, -15.76], [-4.575, 5.679, -15.77], [-2.5, 4.19, -15.69], [-4.57, 10.22, -15.687], [-2.436, 8.692, -15.654], [-2.433, 1.923, -15.583], [1.848, 5.638, -15.64], [-0.342, 7.186, -15.572], [-6.72, 7.175, -15.618], [-0.255, 2.613, -15.546], [-3.593, 5.0, -13.886], [-3.559, 7.256, -13.876], [-1.419, 5.609, -13.854], [2.852, 4.849, -13.824], [-1.457, 7.938, -13.741], [-5.765, 4.238, -13.733], [0.686, 4.228, -13.694], [0.864, 1.951, -13.69], [-3.592, 2.775, -13.633], [-1.266, 1.098, -13.626], [-5.414, 8.651, -13.52], [-3.607, 11.204, -12.31], [1.701, 7.804, -11.859], [-6.444, 7.45, -11.727], [-2.138, 7.538, -11.54], [-4.266, 5.932, -11.557], [-0.075, 5.991, -11.489], [-4.271, 10.599, -9.715], [-6.3, 8.917, -9.613], [-2.134, 2.984, -9.542], [0.044, 4.408, -9.459], [-2.196, 9.021, -9.48], [-4.273, 4.478, -9.423], [0.014, 0.024, -7.488], [2.131, 7.484, -7.452], [-6.371, 7.512, -7.444], [-2.123, 7.507, -7.412], [-0.005, 6.059, -7.414], [-4.248, 6.093, -7.376], [-4.248, 4.501, -5.309], [-4.248, 10.502, -5.309], [0.0, 4.501, -5.309], [-2.124, 8.954, -5.309], [-6.372, 8.954, -5.309], [-2.124, 2.953, -5.309], [-4.248, 6.048, -3.186], [-2.124, 7.501, -3.186], [0.0, 0.047, -3.186], [-6.372, 7.501, -3.186], [0.0, 6.048, -3.186], [-2.124, 1.5, -3.186], [-4.248, 4.501, -1.062], [-4.248, 10.502, -1.062], [0.0, 4.501, -1.062], [-2.124, 8.954, -1.062], [-6.372, 8.954, -1.062], [-2.124, 2.953, -1.062], [-4.248, 6.048, 1.062], [-2.124, 7.501, 1.062], [0.0, 0.047, 1.062], [-6.372, 7.501, 1.062], [0.0, 6.048, 1.062], [-2.124, 1.5, 1.062], [-4.248, 4.501, 3.186], [-4.248, 10.502, 3.186], [0.0, 4.501, 3.186], [-2.124, 8.954, 3.186], [-6.372, 8.954, 3.186], [-2.124, 2.953, 3.186], [-4.248, 6.048, 5.309], [-2.124, 7.501, 5.309], [0.0, 0.047, 5.309], [-6.372, 7.501, 5.309], [0.0, 6.048, 5.309], [-2.124, 1.5, 5.309], [-6.356, 9.026, 7.37], [-2.138, 2.974, 7.418], [-2.134, 8.967, 7.417], [-0.008, 4.516, 7.446], [-4.261, 4.515, 7.456], [-4.236, 10.563, 7.477], [-6.355, 7.57, 9.457], [-2.112, 7.424, 9.468], [2.067, 7.553, 9.547], [-0.002, 0.196, 9.575], [-4.295, 6.08, 9.578], [0.018, 6.005, 9.628], [-2.062, 8.948, 11.481], [-4.138, 10.59, 11.629], [-6.272, 8.824, 11.665], [-2.374, 2.887, 11.742], [-0.02, 4.36, 11.698], [-4.34, 4.671, 11.81], [1.22, 5.54, 13.761], [-5.291, 5.59, 13.863], [-0.938, 4.812, 13.898], [-1.099, 7.155, 13.837], [-7.544, 7.139, 13.931], [-3.286, 10.886, 13.93], [1.126, 7.732, 13.98], [-5.4, 10.149, 14.002], [-5.417, 7.886, 13.984], [-3.234, 8.548, 13.969], [-0.999, 2.472, 14.077], [-2.135, 5.554, 15.716], [0.022, 8.602, 15.758], [-2.167, 10.119, 15.765], [-4.316, 7.108, 15.828], [-0.065, 4.106, 15.852], [-4.263, 11.581, 15.862], [2.079, 7.108, 15.897], [-6.38, 8.567, 15.914], [-4.296, 4.869, 15.887], [-2.162, 7.85, 15.899], [2.071, 4.837, 16.014], [-0.007, 1.83, 16.071], [-3.178, 8.574, 17.804], [1.036, 5.596, 17.862], [-5.302, 5.57, 17.817], [-1.092, 2.592, 17.87], [-3.247, 4.121, 17.78], [-7.458, 7.1, 17.89], [-1.113, 7.117, 17.764], [-5.358, 10.1, 17.854], [-1.1, 4.855, 17.833], [-5.321, 7.837, 17.86], [1.018, 7.859, 17.834], [-3.212, 10.839, 17.832], [-2.142, 5.584, 19.767], [-6.378, 8.582, 19.769], [-0.012, 8.596, 19.748], [-4.244, 11.576, 19.788], [2.064, 7.125, 19.765], [-2.161, 10.104, 19.773], [-0.061, 4.114, 19.784], [-4.272, 7.096, 19.753], [-0.031, 1.845, 19.795], [-4.278, 4.845, 19.798], [2.094, 4.851, 19.798], [-2.141, 7.845, 19.742], [-1.088, 2.596, 21.73], [-5.287, 5.558, 21.776], [1.021, 5.615, 21.724], [-3.176, 8.559, 21.699], [-5.346, 10.095, 21.706], [-1.109, 7.111, 21.696], [-7.47, 7.109, 21.705], [-3.244, 4.122, 21.78], [-3.187, 10.83, 21.749], [1.013, 7.875, 21.661], [-5.314, 7.821, 21.654], [-1.11, 4.857, 21.711]]}}], "notes_on_the_results": {"notes": ["at electron barriers under 0.10 eV the Fermi level is inside r²SCAN's own conduction band, whose electrons may hold the barrier up", "the search could add or remove atoms at the chemical potentials given, as if from a reservoir, and the interface energy includes what that gained; had the two crystals been their only source, with pure elements left over or the alloy's proportions shifted, the same cells would give 1.02 J/m², or less if those elements reacted in turn"]}, "run_times": ["structure search with the learned potential PET-MAD (154 atoms): 1,164 s on 16 vCPUs (AMD EPYC).", "r²SCAN relaxation in our DFT code (154 atoms): 132 s on 16 vCPUs (AMD EPYC).", "r²SCAN single point in our DFT code (154 atoms): 2,321 s on 16 vCPUs (AMD EPYC)."]}